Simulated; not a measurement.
{"material": "amorphous BeMgO₂ on GaN", "family": "amorphous insulators on GaN and silicon carbide", "design": {"channel": "GaN", "host": "Be", "guest": "Mg", "share": 0.5, "nitrogen": 0}, "what": "one cell of amorphous BeMgO₂", "formula": "Be35Mg35O70", "method": "Quenched from the melt with the learned potential PET-MAD, which also gave the vibrations, and relaxed with its cell in r²SCAN (our DFT code). The gap with vibrations is from one snapshot, so its difference from the gap at rest is noisy. A gap is at Γ. It passes over one filled level for every 20 anions, and up to as many empty ones that are spread over fewer than ten atoms. The optical permittivity is from r²SCAN in VASP.", "check_against_measurements": {"summary": "Barriers for holes were compared with 18 photoemission values from three groups, mostly of simple oxides on GaN. A change of insulator within one group's values was 0.63 eV off, against 1.03 eV for predicting no change, but among the metal oxides alone it was hardly better than predicting no change. Barriers for electrons failed the same check (1.6 eV off, no better than no change), and oxynitrides, the interface's own dipole and the other properties are unchecked.", "properties": {"barrier for holes": {"bar": "missed, with an error in a change of 0.63 eV, where 0.5 was allowed and predicting no change gives 1.03", "least_change_taken_as_resolved": "0.65 eV"}}, "failed": {"barrier for electrons": "an error in a change of 1.63 eV, against a bar of 0.50 and 1.60 for predicting no change"}}, "known_limit": "Against 12 measured cases on GaN and SiC, ten of this method's conduction edges were within about 0.8 eV, as often high as low. MgO's was about 3 eV too low, and that of an oxide of Al and Ti 1.5 eV too high. So a change in the barrier for electrons between insulators was no better than predicting none.", "caveats": ["By our own rule, a cell is partly crystallised if its cations' strongest Bragg peak is over half a perfect crystal's. Glassy ones have 0.15 to 0.4 of it, and some lie between.", "The hybrid's gaps of these glasses can miss those of real films by about 2 eV either way. Silica's is 9.9 eV against a measured 8.9 (Afanas'ev and Stesmans, 2000), and MgO's barriers on GaN are 2.3 eV for holes and 0.1 for electrons, against a measured 1.2 and 2.8 (Supardan and colleagues, 2019)."], "quench_ps": 15.0, "partly_crystallised": false, "density_g_cm3": 2.653, "optical_permittivity_zz": 2.707, "gap_ev": {"r2scan": 4.211, "hse06": 5.268, "dielectric_dependent_pbe0": 7.159, "dielectric_dependent_pbe0_with_vibrations": 6.932}, "cations": {"Be": {"anions_around": 3.514, "median_bond_angstrom": 1.592}, "Mg": {"anions_around": 4.629, "median_bond_angstrom": 2.021}}, "largest_force_left_ev_angstrom": 0.037, "structure_from_learned_potential": {"lattice_angstrom": [[11.269, 0.0, 0.0], [0.0, 11.269, 0.0], [0.0, 0.0, 11.269]], "sites_fractional": [["O", 0.205, 0.4098, 0.6894], ["Mg", 0.3027, 0.2639, 0.7077], ["Mg", 0.0139, 0.4433, 0.929], ["Be", 0.1189, 0.3674, 0.3643], ["Mg", 0.2248, 0.5118, 0.5608], ["Mg", 0.7097, 0.3512, 0.6213], ["Be", 0.9212, 0.5996, 0.1263], ["Be", 0.3256, 0.6807, 0.4985], ["O", 0.4738, 0.6477, 0.8981], ["O", 0.4078, 0.8529, 0.7929], ["O", 0.3404, 0.784, 0.4182], ["O", 0.8747, 0.8347, 0.8527], ["O", 0.7684, 0.6071, 0.7709], ["O", 0.0856, 0.8607, 0.9737], ["Be", 0.3734, 0.9657, 0.7024], ["Mg", 0.901, 0.5679, 0.669], ["Mg", 0.4767, 0.8948, 0.4228], ["Mg", 0.7742, 0.4707, 0.3729], ["O", 0.9759, 0.4444, 0.7642], ["O", 0.5877, 0.8416, 0.9841], ["Be", 0.3503, 0.0289, 0.048], ["Be", 0.5148, 0.175, 0.0285], ["O", 0.0095, 0.7153, 0.6797], ["O", 0.9134, 0.9379, 0.3503], ["Be", 0.18, 0.1158, 0.4013], ["Be", 0.0267, 0.9488, 0.4195], ["O", 0.6953, 0.4116, 0.9786], ["O", 0.6823, 0.3232, 0.3214], ["O", 0.6312, 0.0092, 0.7496], ["Be", 0.5683, 0.7039, 0.0013], ["Be", 0.3736, 0.4801, 0.3856], ["Be", 0.1433, 0.6958, 0.7028], ["O", 0.7011, 0.6592, 0.0296], ["O", 0.6361, 0.8429, 0.4655], ["Mg", 0.2493, 0.8987, 0.5375], ["O", 0.8093, 0.8966, 0.6232], ["Mg", 0.56, 0.6038, 0.5298], ["O", 0.043, 0.5116, 0.5519], ["O", 0.5065, 0.1273, 0.4144], ["O", 0.0038, 0.2874, 0.6024], ["O", 0.7872, 0.121, 0.4981], ["Be", 0.4725, 0.2508, 0.4895], ["O", 0.5406, 0.2818, 0.6111], ["O", 0.3097, 0.0748, 0.1716], ["Mg", 0.9302, 0.2728, 0.761], ["Mg", 0.865, 0.8483, 0.2132], ["O", 0.7966, 0.1916, 0.0806], ["O", 0.2829, 0.7179, 0.0493], ["Be", 0.301, 0.9654, 0.264], ["Be", 0.8926, 0.8919, 0.7292], ["O", 0.1171, 0.4387, 0.2372], ["Mg", 0.3632, 0.7482, 0.2145], ["Mg", 0.6387, 0.8652, 0.6464], ["Be", 0.3375, 0.2089, 0.1546], ["O", 0.1787, 0.4116, 0.9403], ["O", 0.2225, 0.9636, 0.7026], ["O", 0.0703, 0.0737, 0.4766], ["Be", 0.1309, 0.9881, 0.0002], ["Be", 0.4756, 0.7343, 0.7903], ["Be", 0.4458, 0.5247, 0.163], ["O", 0.449, 0.911, 0.2503], ["Be", 0.3844, 0.0831, 0.4851], ["Mg", 0.2573, 0.8132, 0.8986], ["Be", 0.9411, 0.2072, 0.0578], ["O", 0.9405, 0.0326, 0.7536], ["Be", 0.2058, 0.537, 0.2919], ["O", 0.3947, 0.0918, 0.7732], ["O", 0.4833, 0.0422, 0.0313], ["O", 0.2603, 0.0016, 0.9501], ["Be", 0.2612, 0.0624, 0.8125], ["O", 0.3319, 0.2149, 0.5262], ["O", 0.2368, 0.423, 0.4203], ["Be", 0.1902, 0.7843, 0.3546], ["Mg", 0.6514, 0.6225, 0.1935], ["O", 0.2412, 0.2838, 0.1011], ["Be", 0.3878, 0.634, 0.0144], ["Be", 0.2677, 0.4058, 0.039], ["O", 0.49, 0.6641, 0.1228], ["Be", 0.504, 0.3988, 0.6836], ["O", 0.1868, 0.2373, 0.332], ["Be", 0.2972, 0.2964, 0.4137], ["O", 0.3822, 0.4828, 0.0357], ["O", 0.965, 0.717, 0.1731], ["O", 0.7022, 0.7865, 0.2463], ["Mg", 0.0063, 0.719, 0.8755], ["O", 0.9489, 0.2784, 0.9328], ["O", 0.4724, 0.2368, 0.1481], ["O", 0.7595, 0.2385, 0.7453], ["O", 0.0023, 0.2788, 0.1605], ["Be", 0.5512, 0.3635, 0.289], ["Mg", 0.5532, 0.1664, 0.7525], ["Be", 0.647, 0.6029, 0.7245], ["O", 0.1558, 0.6491, 0.3512], ["O", 0.1757, 0.1728, 0.7928], ["O", 0.1837, 0.6661, 0.8268], ["Mg", 0.521, 0.9615, 0.88], ["Mg", 0.6004, 0.8978, 0.1519], ["Be", 0.0683, 0.4088, 0.6658], ["O", 0.2154, 0.8565, 0.2372], ["O", 0.4158, 0.9687, 0.5688], ["Mg", 0.1236, 0.764, 0.1199], ["Mg", 0.7271, 0.3633, 0.1452], ["Mg", 0.4906, 0.0846, 0.2381], ["Mg", 0.0883, 0.0769, 0.6692], ["O", 0.5675, 0.4634, 0.1977], ["O", 0.1068, 0.8456, 0.453], ["Mg", 0.7872, 0.9445, 0.4613], ["Mg", 0.7794, 0.5496, 0.9293], ["Mg", 0.0619, 0.684, 0.5017], ["Mg", 0.9346, 0.9771, 0.9353], ["O", 0.665, 0.6123, 0.39], ["O", 0.8121, 0.9501, 0.0722], ["Mg", 0.7433, 0.2575, 0.9213], ["O", 0.2266, 0.6856, 0.5939], ["Mg", 0.2696, 0.5016, 0.8245], ["O", 0.3959, 0.5636, 0.499], ["Mg", 0.9438, 0.1936, 0.4651], ["Mg", 0.7555, 0.8127, 0.969], ["O", 0.5658, 0.2289, 0.9184], ["Be", 0.9722, 0.3956, 0.2374], ["Be", 0.6744, 0.7485, 0.373], ["Mg", 0.5201, 0.4044, 0.9386], ["O", 0.6648, 0.0541, 0.2268], ["O", 0.4179, 0.393, 0.7861], ["Mg", 0.7809, 0.0734, 0.6771], ["O", 0.6011, 0.4898, 0.6583], ["O", 0.0428, 0.0894, 0.019], ["Be", 0.7614, 0.068, 0.1288], ["O", 0.8244, 0.4485, 0.5375], ["Be", 0.1358, 0.2974, 0.1926], ["O", 0.9424, 0.584, 0.9879], ["Be", 0.9561, 0.4074, 0.5127], ["O", 0.3466, 0.5458, 0.2629], ["O", 0.4432, 0.3516, 0.3825], ["O", 0.284, 0.026, 0.3956], ["Mg", 0.6771, 0.1586, 0.3712], ["O", 0.8601, 0.4862, 0.2061], ["O", 0.9754, 0.352, 0.3823], ["O", 0.565, 0.7101, 0.6841], ["Mg", 0.1297, 0.232, 0.9491]]}, "structure_after_r2scan": {"lattice_angstrom": [[11.276, -0.099, 0.065], [-0.099, 11.278, 0.02], [0.065, 0.02, 11.255]], "sites_fractional": [["O", 0.2027, 0.4096, 0.6916], ["Mg", 0.302, 0.2662, 0.7067], ["Mg", 0.0108, 0.4417, 0.9275], ["Be", 0.1245, 0.3617, 0.3623], ["Mg", 0.2248, 0.5094, 0.5606], ["Mg", 0.7097, 0.3569, 0.6234], ["Be", 0.9237, 0.5975, 0.1261], ["Be", 0.3273, 0.6783, 0.4968], ["O", 0.4738, 0.65, 0.8986], ["O", 0.4084, 0.8547, 0.7952], ["O", 0.3411, 0.782, 0.4161], ["O", 0.8751, 0.8392, 0.8522], ["O", 0.7692, 0.6078, 0.7677], ["O", 0.086, 0.8608, 0.9733], ["Be", 0.3741, 0.9666, 0.7049], ["Mg", 0.9024, 0.5642, 0.6682], ["Mg", 0.4766, 0.8945, 0.4217], ["Mg", 0.7654, 0.4675, 0.3696], ["O", 0.9719, 0.4399, 0.7633], ["O", 0.5859, 0.8464, 0.9851], ["Be", 0.3495, 0.0338, 0.0519], ["Be", 0.515, 0.1835, 0.0364], ["O", 0.0126, 0.7085, 0.6809], ["O", 0.9154, 0.9329, 0.3533], ["Be", 0.1848, 0.1127, 0.4024], ["Be", 0.0288, 0.9451, 0.4216], ["O", 0.7012, 0.4144, 0.9771], ["O", 0.6772, 0.3203, 0.3111], ["O", 0.6274, 0.0153, 0.7521], ["Be", 0.5664, 0.7074, 0.0004], ["Be", 0.3752, 0.4771, 0.3852], ["Be", 0.1455, 0.6918, 0.703], ["O", 0.6987, 0.6626, 0.026], ["O", 0.6336, 0.8398, 0.4644], ["Mg", 0.2506, 0.892, 0.5415], ["O", 0.8017, 0.9025, 0.6257], ["Mg", 0.5594, 0.6088, 0.5294], ["O", 0.0436, 0.5079, 0.5512], ["O", 0.5078, 0.1258, 0.4169], ["O", 0.0027, 0.2847, 0.6014], ["O", 0.7872, 0.1204, 0.4949], ["Be", 0.4738, 0.251, 0.4883], ["O", 0.5404, 0.2854, 0.6096], ["O", 0.3105, 0.0751, 0.1771], ["Mg", 0.9293, 0.266, 0.7598], ["Mg", 0.8666, 0.8478, 0.2133], ["O", 0.7956, 0.191, 0.0802], ["O", 0.2817, 0.717, 0.0499], ["Be", 0.3012, 0.9633, 0.2665], ["Be", 0.8826, 0.9036, 0.732], ["O", 0.1232, 0.4356, 0.2355], ["Mg", 0.3618, 0.7472, 0.2152], ["Mg", 0.6285, 0.8731, 0.6458], ["Be", 0.3348, 0.2108, 0.1679], ["O", 0.1756, 0.4121, 0.9432], ["O", 0.2225, 0.9624, 0.7053], ["O", 0.0726, 0.0708, 0.4772], ["Be", 0.132, 0.9882, 0.0015], ["Be", 0.4758, 0.737, 0.7917], ["Be", 0.4451, 0.5252, 0.1615], ["O", 0.4487, 0.9098, 0.25], ["Be", 0.3864, 0.0807, 0.4884], ["Mg", 0.2573, 0.8135, 0.899], ["Be", 0.9398, 0.2068, 0.0571], ["O", 0.9356, 0.0413, 0.7529], ["Be", 0.2077, 0.5366, 0.2903], ["O", 0.3949, 0.093, 0.7744], ["O", 0.4829, 0.0508, 0.0363], ["O", 0.262, 0.004, 0.953], ["Be", 0.2618, 0.0637, 0.8148], ["O", 0.3319, 0.2117, 0.5282], ["O", 0.2378, 0.4182, 0.4231], ["Be", 0.19, 0.7826, 0.3549], ["Mg", 0.6484, 0.6227, 0.1906], ["O", 0.2457, 0.2808, 0.0983], ["Be", 0.3865, 0.6347, 0.0147], ["Be", 0.2674, 0.4049, 0.0384], ["O", 0.4886, 0.6661, 0.1226], ["Be", 0.5035, 0.4022, 0.6807], ["O", 0.1943, 0.233, 0.3291], ["Be", 0.3008, 0.2944, 0.4149], ["O", 0.3808, 0.4844, 0.0347], ["O", 0.9642, 0.7158, 0.1741], ["O", 0.702, 0.7861, 0.2443], ["Mg", 0.0054, 0.7221, 0.8711], ["O", 0.9482, 0.2742, 0.9309], ["O", 0.4746, 0.2418, 0.1632], ["O", 0.7552, 0.2415, 0.745], ["O", 0.0045, 0.2787, 0.1569], ["Be", 0.5407, 0.3486, 0.2683], ["Mg", 0.552, 0.1733, 0.7565], ["Be", 0.6472, 0.6071, 0.7233], ["O", 0.1572, 0.6464, 0.351], ["O", 0.1768, 0.1719, 0.7932], ["O", 0.186, 0.6658, 0.8272], ["Mg", 0.5172, 0.9672, 0.8843], ["Mg", 0.6003, 0.8964, 0.1543], ["Be", 0.066, 0.4065, 0.665], ["O", 0.2148, 0.8553, 0.2374], ["O", 0.4184, 0.965, 0.5714], ["Mg", 0.123, 0.7632, 0.1193], ["Mg", 0.7325, 0.364, 0.1423], ["Mg", 0.4913, 0.0824, 0.2398], ["Mg", 0.09, 0.0764, 0.6699], ["O", 0.5654, 0.4627, 0.19], ["O", 0.1079, 0.8424, 0.4547], ["Mg", 0.786, 0.9444, 0.461], ["Mg", 0.7808, 0.5552, 0.9275], ["Mg", 0.0634, 0.68, 0.5027], ["Mg", 0.9359, 0.9799, 0.9365], ["O", 0.6633, 0.6114, 0.3873], ["O", 0.8134, 0.9509, 0.0732], ["Mg", 0.744, 0.2595, 0.9215], ["O", 0.2289, 0.6843, 0.5934], ["Mg", 0.2681, 0.5019, 0.8254], ["O", 0.3968, 0.5621, 0.4982], ["Mg", 0.947, 0.1896, 0.4644], ["Mg", 0.7535, 0.8177, 0.969], ["O", 0.563, 0.2374, 0.9239], ["Be", 0.9756, 0.3928, 0.2378], ["Be", 0.673, 0.7474, 0.3705], ["Mg", 0.5233, 0.4127, 0.9385], ["O", 0.6653, 0.0517, 0.2287], ["O", 0.4183, 0.3953, 0.7854], ["Mg", 0.7752, 0.0791, 0.6738], ["O", 0.6016, 0.4944, 0.6561], ["O", 0.0442, 0.0885, 0.0205], ["Be", 0.7617, 0.0673, 0.1299], ["O", 0.8249, 0.4458, 0.5305], ["Be", 0.1376, 0.2977, 0.1867], ["O", 0.9435, 0.5849, 0.9865], ["Be", 0.957, 0.4041, 0.5087], ["O", 0.3478, 0.5444, 0.2637], ["O", 0.4412, 0.3483, 0.3802], ["O", 0.2867, 0.0218, 0.3994], ["Mg", 0.6778, 0.1599, 0.3701], ["O", 0.8653, 0.4828, 0.2061], ["O", 0.9817, 0.3459, 0.3805], ["O", 0.5653, 0.7134, 0.6859], ["Mg", 0.1293, 0.2322, 0.9487]]}, "run_times": ["r²SCAN and HSE06 on the channel's crystal in our DFT code (4 atoms): 11 s on 16 vCPUs (Intel Xeon).", "melt, quench and vibrations of the glass with PET-MAD, 6 runs (140 atoms): 1,438 to 3,359 s each on 4 vCPUs (AMD EPYC, Intel Xeon).", "r²SCAN relaxation of the glass in our DFT code, 6 runs (140 atoms): 114 to 483 s each on 16 vCPUs (AMD EPYC, Intel Xeon).", "levels of the glass in our DFT code, once with HSE06 and twice with dielectric-dependent PBE0, 6 runs (140 atoms): 265 to 585 s each on 16 vCPUs (AMD EPYC, Intel Xeon).", "melt and quench of the insulator on the channel with PET-MAD, 10 runs (325 atoms): 763 to 2,789 s each on 16 vCPUs (AMD EPYC, Intel Xeon).", "r²SCAN relaxation of the stack in our DFT code, 10 runs (415 atoms): 359 to 838 s each on 16 vCPUs (AMD EPYC, Intel Xeon)."]}